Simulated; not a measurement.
{"formula": "CeC2", "space_group": "I4/mmm", "property": "relaxed structure and ground state", "method": {"name": "vdW-DF-cx", "program": "VASP 6.6.1", "in_general": "The crystal is relaxed with density functional theory in VASP, a plane-wave PAW code, using vdW-DF-cx, a nonlocal van der Waals functional, with spin. DFT starts from a learned potential's guess (PET-MAD or PET-OMat) where that lies near the starting structure, and from the starting structure too where the guess goes far. A few collinear magnetic orders are tried wherever a moment survives, and the relaxation keeps the starting symmetry unless such an order lowers it. All this is at 0 K, for perfectly ordered crystals, without zero-point energy, spin–orbit coupling or a Hubbard U. VASP gives the energies, forces and stresses, and our own optimiser moves the atoms and the cell, with the stress corrected for the finite cutoff."}, "notes": ["Ce's 4f electrons are in the valence. Functionals often place such levels poorly, and we haven't tested vdW-DF-cx on them."], "values": {"volume_Å3_per_atom": 14.5, "density_g_per_cm3": 6.27, "formation_energy_eV_per_atom": -0.201, "band_gap_eV": 0.0, "magnetic_order": "none"}, "structure": {"cell": {"a": 3.721, "c": 6.283}, "sites": [["Ce", "2a", 0, 0, 0], ["C", "4e", 0, 0, 0.3953]], "relaxed_in": "vdW-DF-cx", "starting_structure": "a measured one from the Crystallography Open Database", "before_relaxation": {"space_group": "I4/mmm", "cell": {"a": 3.875, "c": 6.477}, "sites": [["Ce", "2a", 0, 0, 0], ["C", "4e", 0, 0, 0.4011]]}}, "measured": ["Measured at an unlisted temperature: a = 3.875 Å and c = 6.477 Å (Atoji, Journal of Chemical Physics 46, 1891, 1967; COD 1528322). The relaxed volume is 10.6% smaller. In the measured cell, the relaxed fractional coordinates put every atom within 0.04 Å of its measured place. One C atom's nearest C in the measured crystal lies at 1.28 Å, and in the relaxed one those two lie 1.32 Å apart. Either the calculation or the measurement may be at fault, since published coordinates are often much less sure than the cell."], "notes_on_the_results": {"notes": ["Relaxed CeC₂: space group I4/mmm, 3 atoms in the primitive cell, 14.50 Å³ per atom, 6.27 g/cm³", "Neighbours: Ce has 10 C (2 at 2.48 and 8 at 2.71 Å) and 4 Ce at 3.72 Å. C has 1 C at 1.32 Å and 5 Ce (1 at 2.48 and 4 at 2.71 Å).", "Formation energy: −0.201 eV per atom, from fcc Ce (space group Fm-3m) and graphite (space group P6_3/mmc).", "Magnetism: no moments. No lower state came from starting with parallel spins.", "Band gap (vdW-DF-cx): none, so it is a metal. The density of states at the Fermi level, averaged over about 0.1 eV, is 1.17 per eV per atom."]}, "run_times": {"this_calculation": ["VASP, vdW-DF-cx single point, 3 runs (3 atoms, light settings): from 16 s (576 k-points) to 24 s (576 k-points, spin-polarised) on 16 vCPUs (AMD EPYC), summing to 64 s.", "The learned potential PET-OMat, finite-difference Hessian to precondition DFT's relaxation, 2 runs (3 atoms): 10 to 11 s each on 4 vCPUs (AMD EPYC).", "VASP, vdW-DF-cx relaxation, 2 runs (3 atoms): 59 s (432 k-points, 4 steps) and 97 s (2,400 k-points, 3 steps) on 16 vCPUs (Intel Xeon).", "VASP, vdW-DF-cx single point with band energies (3 atoms, 1,024 k-points, bands at 219 k-points): 54 s on 16 vCPUs (Intel Xeon).", "Together these used 74 vCPU-minutes."]}}